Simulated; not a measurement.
{"formula": "YRuRhGe2", "space_group": "I-4m2", "property": "optical response and colour of a metal", "method": {"name": "r²SCAN", "program": "dft", "known_error": "In our tests on 21 metals, its reflectance near 633 nm missed the measured one by 4 percentage points in the median, but by 19 to 28 in copper, TiN and AuAl₂, and in an earlier test by 38 in VN."}, "notes": ["The spectrum is that of independent particles, without local fields or spin–orbit coupling. The free electrons' damping isn't calculated, but taken as 0.1 eV. The transitions between bands are smeared by 0.1 eV, and their lifetimes, which would smooth peaks and dips, are left out.", "A reflectance is a flat surface's at normal incidence, and the colour is that of its mirror reflection in daylight. They and ε are means over polarisations. The film is free-standing and has that mean ε, and the sunlight is AM1.5G. The sphere is far smaller than the wavelength, and a value for a range is a mean over photon energy.", "The lowest plasmon is taken as the first energy at which ε₁ rises through zero with an ε₂ under 2, or under 5 if that zero is sharp. The strongest peak of energy loss can lie far higher. Over 8 eV ε₁ often grazes zero, so the plasmon can be many eV wide, and another zero could have counted. Its energy hasn't been tested against measurement."], "values": {"unscreened_plasma_energy_of_free_electrons_eV": 4.74, "least_unscreened_plasma_energy_over_polarisations_eV": 3.98, "polarisation_of_plasmon_and_onset": "along c", "lowest_plasmon_eV": 15.29, "interband_onset_eV": null, "reflectance_percent": {"450 nm": 41, "550 nm": 46, "633 nm": 50, "650 nm": 49}, "permittivity_at_633_nm": {"ε1": 3.4, "ε2": 18}, "interband_ε2": {"0.5 eV": 18, "0.75 eV": 25, "1 eV": 15, "1.25 eV": 15, "1.5 eV": 16, "2 eV": 18, "3 eV": 9.8, "5 eV": 8.2}, "colour_CIELAB": {"L*": 74, "a*": 3, "b*": 6, "C*": 7}, "sunlight_absorbed_by_an_opaque_piece_percent": 48, "daylight_through_a_10_nm_film_percent": 30, "width_of_hyperbolic_range_eV": 0.0, "absorption_of_a_small_sphere_in_water_um2_per_um3": {"400 to 700 nm": 18, "700 to 1350 nm": 6.9}, "mean_interband_ε2_from_800_to_2500_nm": 18}, "structure": {"cell": {"a": 4.175, "c": 10.04}, "sites": [["Y", "2a", 0, 0, 0], ["Ru", "2c", 0, 0.5, 0.25], ["Rh", "2d", 0, 0.5, 0.75], ["Ge", "4e", 0, 0, 0.3734]], "relaxed_in": "r²SCAN", "starting_structure": "a calculated one from the Open Quantum Materials Database"}, "ground_state": {"method": "r²SCAN", "program": "dft", "energy_above_hull_meV_per_atom": 0, "magnetic_order": "none"}, "notes_on_the_results": {"notes": ["The free electrons' plasma energy is 4.74 eV (4.0 across c and 6.0 along c). The plasmon is given for light polarised along c, where the crystal conducts best. That polarisation's ε₁ first rises through zero at 2.21 eV, but with an ε₂ of 7.5 that is too damped to count as a plasmon. The lowest zero that is sharp, or has little loss, is the plasmon at 15.29 eV.", "Up to 8 eV, the mean ε₂ of the transitions between bands has local peaks of 26 at 0.7 eV, 18 at 2.0 eV and 12 at 4.2 eV. For light polarised along c, the ε₂ of the transitions between bands is already over 1 at 0.3 eV, the lowest energy that is looked at, so no onset is given. A clear window, in which it stays under 1 just above the plasmon, is looked for only where the plasmon lies under 5 eV.", "At 633 nm, by axis, ε is 5.5 + 23i across c and −0.98 + 9.5i along c. Depending on the polarisation, it reflects 53% across c and 44% along c, a contrast of 9 points.", "The absorption of a small sphere of it in water has no strong, clear peak between 0.5 and 5 eV, but rises to 50 μm² per μm³ by 5 eV. The sphere's plasmon needs ε₁ near −3.5 and a small ε₂.", "From 0.84 eV to 2.10 eV, ε₁ is negative for one polarisation and positive for another, and that is the widest of several such stretches. But to count as hyperbolic it has to be larger in size than ε₂ in both, and no such range is 0.05 eV wide. Within that stretch it comes nearest at 1.32 eV, where ε is 11 + 19i across c and −13 + 9.2i along c."]}, "run_times": {"this_property": ["r²SCAN single point with independent-particle optics (5 atoms, 864 k-points, 42 empty bands, k·p interpolation between the k-points): 5.7 min on 4 vCPUs (AMD EPYC)."]}}